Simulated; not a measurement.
{"formula": "KPbVCl6", "space_group": "P312", "property": "electric field gradients and quadrupole couplings", "method": {"name": "r²SCAN+U+rVV10 (U = 1 eV on V)", "program": "dft", "known_error": "In our tests on 74 crystals, none a known magnet or with a U, 83 quadrupole couplings lay typically 10% from the measured ones, but small ones can be far off, and in four salts with nearly degenerate d orbitals Fe's Mössbauer splittings were mostly 1.6 to 3 times too large."}, "notes": ["The gradients are for atoms at rest. Vzz is the tensor's principal value of largest size. A coupling is the size of eQVzz/h, for the isotope's tabulated quadrupole moment Q (Stone, IAEA, INDC(NDS)-0833, 2021).", "Spin–orbit coupling is left out, which can move the gradients at and beside Pb. In our tests it moved some heavy elements' by next to nothing, and Bi's in Bi₂Se₃ by over half.", "We haven't compared a gradient at Pb with measurement, so the known error doesn't cover it.", "The gradients are those of the magnetic state, whose order, uneven filling of the orbitals or slight distortion can give a site a gradient or an asymmetry that the structure's symmetry forbids. Where it makes a site's atoms differ, the largest is given. An NQR line leaves out the hyperfine field of that order, which would split it.", "The remaining notes are on the crystal's structure and ground state.", "In our tests on five chlorides and bromides, the gap in r²SCAN with a U was up to 1.5 eV too narrow.", "r²SCAN+U+rVV10 can choose the wrong magnetic order, or give one to a crystal that really has none."], "caution": "Some of these results are doubtful; see the notes after them.", "structure": {"cell": {"a": 6.967, "c": 6.271}, "sites": [["K", "1a", 0, 0, 0], ["Pb", "1d", "1/3", "2/3", 0.5], ["V", "1f", "2/3", "1/3", 0.5], ["Cl", "6l", 0.3893, 0.0507, 0.7235]], "relaxed_in": "r²SCAN+U+rVV10 (U = 1 eV on V)", "starting_structure": "a calculated one from the Alexandria database"}, "values": {"sites": {"K": {"Vzz_1e21_V_per_m2": -0.186, "asymmetry": 0.0, "isotope": "39K", "quadrupole_coupling_size_MHz": 0.27, "highest_NQR_line_MHz": 0.135}, "Pb": {"Vzz_1e21_V_per_m2": 10.3, "asymmetry": 0.0}, "V": {"Vzz_1e21_V_per_m2": 7.3, "asymmetry": 0.0, "isotope": "51V", "quadrupole_coupling_size_MHz": 9.18, "highest_NQR_line_MHz": 1.97}, "Cl": {"Vzz_1e21_V_per_m2": -7.7, "asymmetry": 0.98, "isotope": "35Cl", "quadrupole_coupling_size_MHz": 15.2, "highest_NQR_line_MHz": 8.74}}}, "ground_state": {"method": "r²SCAN+U+rVV10", "program": "dft", "energy_above_hull_meV_per_atom": 48, "magnetic_order": "ferromagnetic", "kind_of_order_is_decided_in_this_method": false}, "notes_on_the_results": {"notes": ["By Löwdin's projections, Cl's p orbital along the axis of Vzz holds 1.94 electrons, and the two across it 1.79 each on average. These counts move charge from anions to cations, so they compare only between sites with like neighbours, and to about 0.03 electron. In our tests an imbalance of under 0.2 electron followed the gradient poorly.", "Where the asymmetry is near 1, Vzz's sign and axis say little.", "The remaining notes are on the crystal's structure and ground state.", "The magnetic order is undecided, since the lowest states are too close to rank with confidence.", "The gap depends on the order: in r²SCAN+U+rVV10 and on the same k-points, another state, with opposed spins and no net moment, has a gap that is 0.07 eV wider.", "The electrons with a U may settle in several states, and this is the lowest that a search found in this cell."]}, "run_times": {"this_property": ["r²SCAN+U+rVV10 single point with electric field gradients (9 atoms, 150 k-points, spin-polarised): 92 s on 4 vCPUs (Intel Xeon).", "r²SCAN+U+rVV10 single point (9 atoms, 150 k-points, spin-polarised): 92 s on 4 vCPUs (Intel Xeon).", "Together these used 12 vCPU-minutes."]}}